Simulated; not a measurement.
{"formula": "CoPdCl4", "space_group": "C2/c", "property": "effective masses", "method": {"name": "r²SCAN+U+rVV10 without spin–orbit coupling or phonons, as the bare bands' conductivity masses, averaged over each edge's carriers at 300 K", "program": "The DFT code and BoltzTraP2 26.3.1"}, "notes": ["A carrier's mass is the harmonic mean over directions.", "The distance to the next band is the least at one k-point, among the states within 0.1 eV of the edge.", "The masses are averaged over magnetic domains.", "The moments are held in their order, which a real crystal may have lost at 300 K. Another order, even of nearly the same energy, can halve or double a heavy mass.", "These masses can depend strongly on the U, and with the same U two codes differed by a quarter in one of our tests. Real carriers in such a crystal may hop as small polarons, which are left out.", "The remaining notes are on the crystal's structure and ground state.", "In our tests on five chlorides and bromides, the gap in r²SCAN with a U was up to 1.5 eV too narrow.", "r²SCAN+U+rVV10 can choose the wrong magnetic order, or give one to a crystal that really has none."], "caution": "Some of these results are doubtful; see the notes after them.", "values": {"electron_mass_mₑ": 2.1, "electron_masses_by_direction_mₑ": {"at 7° from a": 0.9, "along b": 5.5, "at 7° from the normal to the ab plane": 7.6}, "electron_mass_within_layers_mₑ": 1.6, "electron_density_of_states_mass_mₑ": 4.3, "effective_density_of_conduction_states_at_300_K_per_cm3": 2.2e+20, "distance_to_the_next_conduction_band_of_its_spin_eV": 0.03, "hole_mass_mₑ": 9.5, "hole_masses_by_direction_mₑ": {"at 8° from the normal to the ab plane": 4.2, "at 8° from a": 19, "along b": 48}, "hole_mass_within_layers_mₑ": 6.8, "hole_density_of_states_mass_mₑ": 10, "effective_density_of_valence_states_at_300_K_per_cm3": 8.1e+20, "distance_to_the_next_valence_band_of_its_spin_eV": 0.02}, "structure": {"cell": {"a": 6.758, "b": 13.591, "c": 6.617, "beta": 118.3}, "sites": [["Co", "4e", 0, 0.0641, 0.25], ["Pd", "4e", 0, 0.5592, 0.25], ["Cl", "8f", 0.229, 0.0609, 0.6871], ["Cl", "8f", 0.2456, 0.1787, 0.2182]], "relaxed_in": "r²SCAN+U+rVV10 (U = 2.3 eV on Co)", "starting_structure": "a calculated one from the Alexandria database"}, "ground_state": {"method": "r²SCAN+U+rVV10", "program": "dft", "energy_above_hull_meV_per_atom": 49, "magnetic_order": "antiferromagnetic"}, "notes_on_the_results": {"notes": ["The gap of these bands, 1.44 eV, is well under HSE06's, 2.80, but HSE06 can overstate the gaps of such compounds, so either may be the nearer.", "The magnetic cell is twice as large as the crystal's primitive cell. That folds the bands, so the next band can be the same one, brought from another wavevector."], "on_the_method": {"known_error": "We have no test on magnets or on bands as narrow as its holes', whose masses depend strongly on the functional and the U, and whose real carriers often hop as small polarons."}}, "run_times": {"this_property": ["r²SCAN+U+rVV10 single point with band energies, 6 runs (24 atoms, 96 k-points, spin-polarised): from 23 s (bands at 2 k-points) to 2.9 min (bands at 320 k-points) on 16 vCPUs, summing to 9.2 min.", "BoltzTraP2, band interpolation and Boltzmann transport (24 atoms, 26 bands, 553 irreducible k-points): 8 s on 4 vCPUs (AMD EPYC).", "Together these used 2.5 vCPU-hours."]}}